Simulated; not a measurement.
{"formula": "K3Pd2O4", "space_group": "Cmcm", "property": "orbital make-up of the electronic states", "method": {"name": "r²SCAN, with Löwdin's projections of the states", "program": "our DFT code", "known_error": "In our tests on 61 crystals, our DFT code and VASP agreed within 0.05 eV on a centre and 1 point on a share nine times in ten, but another choice of orbitals often changes a share by 10 to 60% of itself, and typically moves a centre by 0.1 eV, or by 0.3 for an early metal's d and 0.7 for a metal's p."}, "notes": ["Our DFT code projects the states on free atoms' orbitals, made orthogonal by Löwdin's method, and our own script averages over energy, so counts and shares are approximate.", "A shell's centre is the mean energy of the middle 80% of its filled states, over all its element's atoms, and its marks are the means around their 10% and 90% points. Its count includes its share of the bonds, so a formally empty shell has one too.", "What a shell has below the lowest energy that is counted, as in the 2s bands of N, O and F, is left out, so its count can be short.", "Energies are from the Fermi level, and states are counted down to −12 eV, or −17 for K 3p. A shell may have gaps between its marks, so its centre is a mean and needn't be a level. Weight in a distant band can pull a mark far out, and the centre too.", "Densities of states are of both spins, and are converged to about 5%, except beside narrow peaks and in dips. Those at the Fermi level are averaged over about 0.1 eV, so beside a steep edge they take in its tail.", "The empty d shell of K isn't projected on, though those of Ca, Sr and Ba are. So the other atoms' figures take in part of that weight, and can read up to about a fifth higher than they would beside one of those three.", "The rest of the states lies in shells that aren't named, such as most elements' outer s, or in no orbital, as between the atoms. Most metals' empty p shells aren't projected on, so their neighbours' counts and shares take in part of that weight.", "The remaining notes are on the crystal's structure and ground state.", "Without a U, r²SCAN can turn an insulating oxide or halide with moments into a metal.", "r²SCAN can give a metal moments that are too large, or that the real one lacks, and can choose the wrong order."], "caution": "The crystal's structure or ground state is in some doubt; see the notes after the results.", "structure": {"cell": {"a": 6.128, "b": 9.184, "c": 11.292}, "sites": [["K", "4c", 0, 0.2856, 0.25], ["K", "8f", 0, 0.3533, 0.5675], ["Pd", "4a", 0, 0, 0], ["Pd", "4c", 0, 0.9211, 0.25], ["O", "16h", 0.2121, 0.0848, 0.6145]], "relaxed_in": "r²SCAN", "starting_structure": "a calculated one from the Materials Project"}, "values": {"filled_shells": {"K 3p": {"electrons_per_atom": 5.9, "centre_eV": -13.29, "lower_mark_eV": -13.6, "upper_mark_eV": -13.1}, "Pd 4d": {"electrons_per_atom": 8.4, "centre_eV": -2.79, "lower_mark_eV": -5.4, "upper_mark_eV": -0.6}, "O 2p": {"electrons_per_atom": 5.0, "centre_eV": -3.02, "lower_mark_eV": -5.4, "upper_mark_eV": -0.6}}, "states_at_the_fermi_level_per_eV_per_atom": 0.32, "mean_states_per_eV_per_atom_in_ranges_from_the_fermi_level": {"−1.5 to 0 eV": 0.7, "−0.3 to 0 eV": 0.37, "0 to 0.3 eV": 0.31, "0 to 1.5 eV": 0.073}, "shares_at_the_fermi_level_percent": {"O 2p": 51, "Pd 4d": 44, "the rest": 5}, "states_at_the_fermi_level_per_eV_per_atom_of_its_element": {"Pd 4d": 0.63, "O 2p": 0.37}}, "ground_state": {"method": "r²SCAN", "program": "our DFT code", "energy_above_hull_meV_per_atom": 0, "magnetic_order": "ferromagnetic", "kind_of_order_is_decided_in_this_method": false}, "notes_on_the_results": {"notes": ["Within 1.5 eV of the Fermi level the density of states, per eV and atom and averaged over about 0.1 eV, is highest (1.22) at −0.45 eV. It stays above half of that from −0.97 to −0.28 eV. Within 1.5 eV of the Fermi level it is lowest (0.000) at +1.25 eV.", "The remaining notes are on the crystal's structure and ground state.", "The magnetic order is undecided, since the lowest states are too close to rank with confidence."]}, "run_times": {"this_property": ["Our DFT code, r²SCAN single point with density of states (18 atoms, 196 k-points, 1,014-point k-mesh for the density of states, spin-polarised): 90 s on 16 vCPUs (AMD EPYC)."]}}